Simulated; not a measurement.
{"formula": "Cs2(N3)Br", "space_group": "P4/mbm", "property": "lattice thermal conductivity", "of": {"temperature_K": 300}, "method": {"name": "the phonons' Boltzmann equation with three-phonon, four-phonon and isotope scattering, and wave-like tunnelling between branches, on forces from r²SCAN+rVV10", "program": "The DFT code, phono3py 4.13 and FourPhonon 1.3, with our own scripts for the force constants", "known_error": "In our tests near 300 K, some in PBEsol, crystals that were too anharmonic for this method or had imaginary modes came out at 0.3 to 4 times the measured value."}, "notes": ["The crystal is taken as perfectly ordered, and any mixing of its elements on one kind of site, as in a solid solution, would usually lower the conductivity, and greatly if their masses differ widely.", "Wavevectors q are in the reciprocal axes of the conventional cell.", "The remaining notes are on the crystal's structure and ground state.", "r²SCAN makes azides too stable beside N₂. So an azide can seem stable though the real one would release energy by giving off N₂.", "The gap in r²SCAN+rVV10 is typically 20 to 30% too narrow, by our tests."], "caution": "Some of these results are doubtful; see the notes after them.", "structure": {"cell": {"a": 6.266, "c": 8.15}, "sites": [["Cs", "4e", 0, 0, 0.2462], ["N", "2c", 0, 0.5, 0.5], ["N", "4h", 0.1329, 0.6329, 0.5], ["Br", "2d", 0, 0.5, 0]], "relaxed_in": "r²SCAN+rVV10", "starting_structure": "a calculated one from the Materials Cloud three-dimensional crystals database, as copied in the data set Massive Atomic Diversity"}, "values": {"conductivity_W_per_m_K": null}, "ground_state": {"method": "r²SCAN+rVV10", "program": "dft", "energy_above_hull_meV_per_atom": 0, "magnetic_order": "none"}, "notes_on_the_results": {"notes": ["The conductivity isn't settled, since the calculation gives its phonons a mean width of 18.0% of their frequencies, counting none as over 100%, which is too wide for the method, whose limit is 8%. That width may be the method's error, since the crystal has stiff bonds, with phonons up to 2118 cm⁻¹, and where such bonds swing, as in a molecular ion, this method can overstate four-phonon scattering. Without four-phonon scattering, whose calculated rates are unsure once they are so high, the mean width would be 5.5%. The fitted force constants give no imaginary phonon.", "The solution itself came to 0.81 W/(m K), as a mean over directions. That and the figures below may be far off, and count as no values. In our tests, crystals that were too anharmonic mostly came out at 0.4 to 0.9 times their measured conductivities, but CuI at 4 times. The force constants were fitted to the forces in 76 randomly displaced supercells, with Born charges found by perturbation theory with r²SCAN.", "By direction, the solution came to 1.00 W/(m K) in the plane of a and b, and 0.45 along c.", "The heat capacity is 1.27 MJ/(m³ K). In displacements as large as classical thermal motion's, the cubic forces are 21% of the harmonic ones. The strongest bonds set that figure, which says little of a loosely held atom. Over all the modes, most of which carry little heat, the phonons' widths are on average 18.0% of their frequencies, and would be 5.5% without four-phonon scattering. Four-phonon collisions make 39% of the scattering of those that carry the heat.", "Half of the heat is carried by phonons below 30 cm⁻¹, and nine tenths below 68, in a spectrum that reaches 2118 and whose widest gap runs from 1363 to 2092. Half is carried by free paths of over 6.3 nm, in modes that hold 1.5% of the heat capacity. Half is carried by phonons that are faster than 1.5 km/s, and half by those that live longer than 3.8 ps. These medians follow whichever modes still carry the heat, so more scattering can raise them. Those figures are of the mean over directions. In the worst one, half of the heat is carried by modes that hold 0.78% of the heat capacity, and the carriers' velocities have a median component that way of 1.2 km/s, and their lifetimes a median of 3.8 ps. In the best, those are 0.80%, 1.1 km/s and 3.8 ps.", "By frequency, in steps of 10 cm⁻¹ from zero, the shares of the heat are 8, 27, 14, 17, 9, 7, 10 and 5%, with 3% above 80. By branch, counted from the lowest at each wavevector, the first 6 carry 21, 23, 23, 2, 2 and 2%, and the other 30 together 26%.", "These are the 8 modes with the largest shares of the heat on this mesh of 847 wavevectors, each with its number of equivalent wavevectors, its frequency, speed and lifetime, and their joint share: branch 3 at q = (1/11, 1/11, 0), ×4, 20 cm⁻¹, 2.8 km/s, 31 ps, 4.9%; branch 2 at q = (1/11, 0, 0), ×4, 8 cm⁻¹, 1.6 km/s, 71 ps, 4.3%; branch 3 at q = (1/11, 0, 0), ×4, 14 cm⁻¹, 2.8 km/s, 23 ps, 4.0%; branch 1 at q = (1/11, 0, 1/7), ×8, 12 cm⁻¹, 1.5 km/s, 35 ps, 3.5%; branch 3 at q = (0, 0, 1/7), ×2, 16 cm⁻¹, 2.8 km/s, 24 ps, 2.6%; branch 2 at q = (1/11, 1/11, 1/7), ×8, 14 cm⁻¹, 1.5 km/s, 29 ps, 2.5%; branch 3 at q = (2/11, 1/11, 0), ×8, 30 cm⁻¹, 2.7 km/s, 8.7 ps, 2.1%; branch 1 at q = (1/11, 0, 0), ×4, 8 cm⁻¹, 1.6 km/s, 30 ps, 1.7%. The modes nearest Γ also stand for the longer waves that the mesh misses, so their shares, and those of the lowest frequencies, depend on the mesh. The four-phonon rates are sampled at random, so the lifetime and share of a mode that is scattered mostly that way can be far off.", "It would be 60% higher without four-phonon scattering, the same with one isotope of each element, and the same by relaxation times, which treat every collision as resisting the flow. Tunnelling between modes gives 45% of it, or 0.36 W/(m K), which is left out of the shares of the heat above. Our own correction for the longest sound waves, which phono3py's mesh samples poorly, gives 6% of the conductivity. In grains of 100 nm, whose walls scatter every phonon, it is 0.74 W/(m K), or 91% as much. That includes 0.36 W/(m K) of tunnelling, which was calculated again with the walls' scattering added to the modes' widths. Of the heat in those grains, tunnelling aside, half is carried below 34 cm⁻¹ and nine tenths below 71, and the lowest three branches carry 62%. With tunnelling, the conductivity within such a grain is 0.91 W/(m K) along a, 0.91 along b and 0.39 along c. Tunnelling isn't calculated again for the mean values without four-phonon scattering and with one isotope of each element, but is held at 0.36 W/(m K).", "By the fitted force constants, the lowest optical mode at Γ is 45 cm⁻¹, moving the atoms mostly perpendicular to c, with 97% of its kinetic energy on Cs; and the lowest mode of the waves that double the cell, at Z, is 30 cm⁻¹, moving the atoms mostly perpendicular to c, with 71% of its kinetic energy on Cs and 28% on Br. Under 40 cm⁻¹ the fit can be off by tens of cm⁻¹, and can hide a weak instability. A mode can be low because its atoms are heavy, so these shares needn't show which atom is held most loosely.", "At 300 K its phonons are strongly damped. Heat then also shifts their frequencies, which is left out, and can change the value by a third or more. The widths and the four-phonon share may be too high, and the conductivity too low, since the crystal has stiff bonds, with phonons up to 2118 cm⁻¹, and where such bonds swing, as in a molecular ion, this method can overstate four-phonon scattering.", "A separate calculation of its harmonic spectrum, by frozen waves, found no imaginary mode at its own wavevectors."]}, "run_times": {"this_property": ["Drawing of randomly displaced supercells: 2 s on 4 vCPUs (AMD EPYC).", "r²SCAN+rVV10 single point, 60 runs: from 6 s (60 atoms, 2 k-points) to 20 s (60 atoms, 2×2×2 k-mesh) on 16 vCPUs (AMD EPYC), summing to 9.3 min.", "r²SCAN+rVV10 single point, 20 runs: from 11 s to 15 s (both of those: 36 atoms, 4 k-points) on 4 vCPUs, summing to 4.5 min.", "r²SCAN DFPT permittivity and Born charges with their ground state (12 atoms, 36 k-points, further k-points of its own for the field's response): 10 s on 16 vCPUs (AMD EPYC).", "phono3py and FourPhonon, phonon Boltzmann transport with three-phonon scattering and randomly sampled four-phonon processes, after a fit of force constants to given forces (12 atoms, 847 three-phonon q-points): 2.8 min on 16 vCPUs (Intel Xeon).", "Together these used 3.6 vCPU-hours."]}}